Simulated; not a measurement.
{"formula": "Al2VCl8", "space_group": "C2/c", "property": "dielectric response", "method": {"name": "r²SCAN+U+rVV10 (U = 1 eV on V) finite displacements for the vibrations and the Born charges, by forces and Berry phases, and HSE06 perturbation theory for the electronic permittivity, at 0 K, in its magnetic order", "program": "dft", "known_error": "In our tests of this method on magnetic insulators in which HSE06 gave a value, most of them with a U, the electronic permittivity was typically 5% from the measured one (12 crystals, whose mean errors reached 10%), and the static one typically 7% (15, many measured at room temperature, whose mean errors reached 21%), but no tested crystal was made of layers or chains."}, "notes": ["Perturbation theory here doesn't take r²SCAN with spin, so the electronic permittivity is HSE06's, on the same structure.", "The indices and the reflectance, at normal incidence, hold well below the gap and above the vibrations, and the polarisability is by Clausius and Mossotti's relation. A single permittivity is a mean over directions, and the single index and the reflectance follow from the mean electronic permittivity. The principal indices are listed lowest first, and the birefringence is their spread.", "Tensors have x along a and y in the plane of a and b, and a Born tensor is that of the atom at its site's listed position, with a row for each direction of the field. An element's sites are numbered in the structure's order.", "The listed frequencies are harmonic, at Γ and transverse, with each degenerate set given once. Stability away from Γ wasn't calculated.", "The remaining notes are on the crystal's structure and ground state.", "In our tests on five chlorides and bromides, the gap in r²SCAN with a U was up to 1.5 eV too narrow.", "r²SCAN+U+rVV10 can choose the wrong magnetic order, or give one to a crystal that really has none."], "caution": "The crystal's structure or ground state is in some doubt; see the notes after the results.", "values": {"static_permittivity": 3.76, "electronic_permittivity": 2.72, "ionic_permittivity": 1.03, "refractive_index": 1.65, "principal_refractive_indices": [1.616, 1.648, 1.686], "birefringence": 0.07, "reflectance_below_the_gap": 0.06, "electronic_polarisability_Å3_per_formula_unit": 24.0, "static_permittivity_tensor": [[3.73, 0, -0.49], [0, 3.55, 0], [-0.49, 0, 3.98]], "electronic_permittivity_tensor": [[2.71, 0, -0.11], [0, 2.71, 0], [-0.11, 0, 2.75]], "born_charges_e": [{"site": "Al", "mean": 2.43, "tensor": [[2.31, 0.03, -0.42], [0.25, 2.46, 0.12], [-0.25, 0.42, 2.53]]}, {"site": "V", "mean": 1.69, "tensor": [[1.67, 0, -0.23], [0, 1.67, 0], [-0.39, 0, 1.73]]}, {"site": "Cl1", "mean": -0.78, "tensor": [[-0.65, -0.2, -0.05], [-0.18, -0.66, 0.19], [-0.05, 0.27, -1.04]]}, {"site": "Cl2", "mean": -0.88, "tensor": [[-1.12, -0.33, 0.57], [-0.37, -0.65, 0.16], [0.55, 0.11, -0.87]]}, {"site": "Cl3", "mean": -0.77, "tensor": [[-0.58, 0.32, 0.02], [0.26, -0.82, -0.16], [-0.01, -0.19, -0.91]]}, {"site": "Cl4", "mean": -0.85, "tensor": [[-0.8, -0.34, -0.01], [-0.38, -1.17, -0.07], [-0.05, -0.15, -0.58]]}], "infrared_active_frequencies_cm-1": [64, 68, 83, 93, 94, 104, 104, 123, 133, 139, 150, 151, 157, 162, 169, 175, 212, 219, 225, 258, 273, 274, 343, 345, 448, 452, 470, 495, 546, 546], "permittivity_that_each_adds": [0.0, 0.0, 0.01, 0.01, 0.0, 0.04, 0.01, 0.07, 0.01, 0.01, 0.06, 0.01, 0.06, 0.03, 0.01, 0.0, 0.0, 0.03, 0.0, 0.09, 0.08, 0.08, 0.01, 0.01, 0.09, 0.03, 0.18, 0.0, 0.03, 0.09], "other_optical_frequencies_cm-1": [54, 60, 61, 65, 74, 81, 84, 86, 94, 105, 106, 119, 123, 124, 154, 158, 167, 184, 185, 203, 205, 248, 266, 266, 277, 343, 347, 442, 446, 471, 474, 540, 548], "highest_polar_longitudinal_frequency_cm-1": 575}, "structure": {"cell": {"a": 16.888, "b": 7.51, "c": 11.634, "beta": 131.62}, "sites": [["Al", "8f", 0.0897, 0.2549, 0.0351], ["V", "4e", 0, 1.0091, 0.25], ["Cl", "8f", 0.0703, 0.2282, 0.6873], ["Cl", "8f", 0.0884, 0.251, 0.2203], ["Cl", "8f", 0.1598, 0.015, 0.03], ["Cl", "8f", 0.164, 0.4888, 0.0511]], "relaxed_in": "r²SCAN+U+rVV10 (U = 1 eV on V)", "starting_structure": "a calculated one from the Materials Project"}, "ground_state": {"method": "r²SCAN+U+rVV10", "program": "dft", "energy_above_hull_meV_per_atom": 24, "magnetic_order": "antiferromagnetic", "kind_of_order_is_decided_in_this_method": false}, "notes_on_the_results": {"notes": ["Of the 1.03 that the ions add to the mean permittivity, 0.18 comes from the vibration at 470 cm⁻¹ (kinetic energy 67% Al and 32% Cl), 0.09 from that at 546 cm⁻¹ (65% Al and 35% Cl) and 0.09 from that at 448 cm⁻¹ (59% Al and 39% Cl). The polar vibrations' mean frequency, weighted by what each adds and taken over inverse squares, is 209 cm⁻¹. That leaves out those under 104 cm⁻¹, which together add only 0.02.", "The lowest optical vibration's kinetic energy is 81% Cl and 16% V, and the highest one's 66% Al and 34% Cl.", "The structure's symmetry forbids piezoelectricity.", "For comparison, the crystal was relaxed again and calculated wholly in PBEsol, with a U of 2.4 eV on V, without dispersion forces. Its volume there is 16.1% larger. Its gap on the k-mesh is then 3.24 eV. That gives a mean electronic permittivity of 2.57 and a static one of 3.41, with the lowest vibration at 18 cm⁻¹. That relaxation, and any run in PBEsol with phonons or Berry phases, count in this record's times, but not in its values.", "The remaining notes are on the crystal's structure and ground state.", "The magnetic order is undecided, since the lowest states are too close to rank with confidence.", "The gap depends on the order: in r²SCAN+U+rVV10 and on the same k-points, another state, with a net moment of 3.0 μB per formula unit, has a gap that is 0.07 eV narrower."]}, "run_times": {"this_property": ["r²SCAN+U+rVV10 finite-difference Γ-point phonons with their ground state (22 atoms, 18 k-points, spin-polarised): 11 min on 16 vCPUs (AMD EPYC).", "r²SCAN+U+rVV10 single point with Berry-phase polarisation, 34 runs (22 atoms, 3×3×3 k-mesh, spin-polarised): 12 to 25 s each on 16 vCPUs (AMD EPYC), summing to 11 min.", "HSE06 single point (22 atoms, 9 k-points, spin-polarised): 50 s on 16 vCPUs (AMD EPYC).", "HSE06 DFPT permittivity and Born charges with their ground state (22 atoms, 9 k-points, further k-points of its own for the field's response, spin-polarised): 4.1 min on 32 vCPUs (AMD EPYC).", "PBEsol+U single point (22 atoms, 18 k-points, spin-polarised): 24 s on 4 vCPUs (AMD EPYC).", "PBEsol+U relaxation, 3 runs (22 atoms, spin-polarised): from 14 s (18 k-points, 2 steps) to 30 s (18 k-points, 9 steps) on 16 vCPUs (AMD EPYC), summing to 73 s.", "PBEsol+U single point with band energies, 2 runs (22 atoms, 72 k-points, spin-polarised): 46 s (bands at 38 k-points) and 62 s (bands at 60 k-points) on 16 vCPUs.", "PBEsol+U DFPT Γ-point phonons, permittivity and Born charges with their ground state (22 atoms, 18 k-points, further k-points of its own for the field's response, spin-polarised): 2.4 min on 16 vCPUs (AMD EPYC).", "Together these used 9.8 vCPU-hours."]}}